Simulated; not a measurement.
{"formula": "PdAg3", "space_group": "Pmmn", "property": "electric field gradients and quadrupole couplings", "method": {"name": "r²SCAN", "program": "dft", "known_error": "In our tests on 74 crystals, 83 quadrupole couplings of various elements lay typically 10% from the measured ones, and within 25% four times in five, though small ones can be far off."}, "caution": "Some of these results are doubtful; see the notes after them.", "structure": {"origin_choice": 2, "cell": {"a": 4.697, "b": 5.753, "c": 4.923}, "sites": [["Pd", "2a", 0.25, 0.25, 0.1707], ["Ag", "2b", 0.25, 0.75, 0.1653], ["Ag", "4e", 0.25, 0.5003, 0.6702]], "relaxed_in": "r²SCAN", "starting_structure": "a calculated one from the Open Quantum Materials Database"}, "values": {"sites": null}, "ground_state": {"method": "r²SCAN", "program": "dft", "energy_above_hull_meV_per_atom": 10, "magnetic_order": "none"}, "notes_on_the_results": {"notes": ["The gradients are for atoms at rest. Vzz is the tensor's principal value of largest size, in 10²¹ V/m², and η its asymmetry. C_Q is the size of eQVzz/h, for ¹⁰⁵Pd, which has spin 5/2 and Q = +660 mb (Stone, IAEA, INDC(NDS)-0833, 2021). A site's number counts its element's sites in the structure's order. None is given as a value, since a gradient at Pd didn't settle.", "The gradient at Pd didn't settle, since its Vzz of about +0.34 changes by 0.18 on a coarser mesh of k-points.", "Vzz at other sites: Ag1 −1.63, Ag2 +1.11 (with η = 0.84, so of unsure sign).", "At another element's site that isn't called unsure, a coarser mesh of k-points may change the gradient by up to a quarter, or by 0.04 × 10²¹ V/m² where it is small.", "The remaining notes are on the crystal's structure and ground state.", "The crystal lies 10 meV per atom above another structure of this formula, one built by analogy with a form of PdCu₃, in space group P4/mmm."]}, "run_times": {"this_property": ["r²SCAN single point with electric field gradients, 2 runs (8 atoms): 20 s (1,386 k-points) and 31 s (2,880 k-points) on 16 vCPUs (Intel Xeon)."]}}